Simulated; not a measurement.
{"formula": "PtInTeO6", "space_group": "P4_2nm", "property": "Bader charges", "method": {"name": "r²SCAN, with Bader's analysis of the density", "program": "our DFT code", "known_error": "In our tests on over 100 crystals, our DFT code's and VASP's mean charges of an element differed by 0.01 e in the median, and by about 0.3 e at most, in perchlorates, where our DFT code's match a calculation with all the electrons."}, "notes": ["A Bader charge is not an oxidation state: in a salt it's usually smaller, and in an alloy it also counts how the atoms share the space.", "Our own script averages the atoms' charges, and gives any maximum of the density on a bond between two like atoms of a non-metal or metalloid to those atoms.", "Electrons between the atoms, as in an electride, count as an atom's unless the density has a maximum there.", "The values leave out spin–orbit coupling."], "structure": {"cell": {"a": 4.785, "c": 9.613}, "sites": [["Pt", "2a", 0, 0, 0], ["In", "2a", 0, 0, 0.3343], ["Te", "2a", 0, 0, 0.6655], ["O", "4c", 0.1821, 0.1821, 0.8333], ["O", "4c", 0.197, 0.197, 0.1614], ["O", "4c", 0.198, 0.198, 0.5097]], "relaxed_in": "r²SCAN", "starting_structure": "a calculated one from the Alexandria database"}, "values": {"mean_charges_e": {"Pt": 1.62, "In": 2.02, "Te": 2.96, "O": -1.1}, "mean_basin_volumes_Å3": {"Pt": 13.2, "In": 11.5, "Te": 10.8, "O": 12.4}}, "ground_state": {"method": "r²SCAN", "program": "our DFT code", "energy_above_hull_meV_per_atom": 115, "magnetic_order": "none"}, "run_times": {"this_property": ["Our DFT code, r²SCAN single point with Bader charges (18 atoms, 432 k-points): 44 s on 4 vCPUs (AMD EPYC)."]}}